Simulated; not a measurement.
{"formula": "SrSeO4", "space_group": "Cmce", "property": "band gap", "method": {"name": "HSE06, without phonons or spin–orbit coupling, but for the values that name the coupling", "program": "dft", "known_error": "In our tests on crystals other than halides to which it gave 4 to 6 eV, HSE06 missed 14 measured band gaps by 0.4 eV on average, nearly always too narrow, and 28 edges of absorption by as much, either way."}, "notes": ["HSE06's band edges were sought on its k-mesh, at points where the ground state's bands lie at or near their edges, and where its own levels pointed to a narrower gap. So a place that symmetry doesn't fix is usually taken from those bands, and is only rough.", "Coordinates of k are in the reciprocal axes of the conventional cell."], "structure": {"cell": {"a": 7.519, "b": 14.977, "c": 6.644}, "sites": [["Sr", "8f", 0, 0.1268, 0.1165], ["Se", "8f", 0, 0.1221, 0.6157], ["O", "8f", 0, 0.039, 0.7771], ["O", "8f", 0, 0.2131, 0.7551], ["O", "16g", 0.1729, 0.1203, 0.464]], "relaxed_in": "r²SCAN", "starting_structure": "a guess, made by putting other elements into another crystal's structure, and relaxing or resizing it with learned potentials"}, "values": {"band_gap_eV": 5.91, "gap_type": "indirect", "valence_top_at": "zone-boundary point k = (0, 1, 0)", "conduction_bottom_at": "Γ", "least_direct_gap_eV": 6.12, "least_direct_gap_at": "near k = (0, 0.17, 0)", "band_gap_with_spin_orbit_eV": 5.91}, "ground_state": {"method": "r²SCAN", "program": "dft", "energy_above_hull_meV_per_atom": 21, "band_gap_eV": 4.61, "magnetic_order": "none"}, "notes_on_the_results": {"notes": ["Spin–orbit coupling doesn't change the gap in r²SCAN on this structure, and so is taken not to change HSE06's.", "The remaining notes are on the crystal's structure and ground state.", "The crystal lies 21 meV per atom above another structure of this formula, a measured one (COD 9014342) in space group P2_1/c."]}, "run_times": {"this_property": ["HSE06 single point with band energies (24 atoms, 3×3×3 k-mesh, bands at 6 k-points): 19 s on 16 vCPUs (AMD EPYC).", "r²SCAN+SOC single point with band energies (24 atoms, 36 k-points, with a search for the band edges over many further k-points): 24 s on 16 vCPUs (AMD EPYC).", "Together these used 11 vCPU-minutes.", "Of these, the runs added for a study of the band edges with spin–orbit coupling (methods run: r²SCAN+SOC) used 6.4 vCPU-minutes.", "A calculation may also rest on runs that weren't added for it."]}}